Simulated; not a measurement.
{"formula": "Cd4ZnS5", "space_group": "R3m", "property": "point defect", "of": {"defect": "Li on Cd's site", "site": ["Cd", "3a", 0, 0, 0.1963]}, "method": {"name": "HSE06 supercell at one k-point, with the atoms held where r²SCAN left them after a search in PBEsol, and corrected for its size", "program": "VASP 6.6.1, with our DFT code for the band gap and the permittivities, and pydefect 0.10.1 for the correction", "known_error": "Only two deep acceptors' levels were checked, which were 0.06 and 0.13 eV deeper than measured."}, "notes": ["This Li has no valence electron left to give once the defect's charge is −1, so at +1 the further holes are on the host's atoms. Only the nearest neighbours are listed, so longer bonds may be left out.", "The remaining notes are on the crystal's structure and ground state.", "The gap in r²SCAN is typically 20 to 30% too narrow, by our tests."], "caution": "Some of these results are doubtful; see the notes after them.", "values": {"host_band_gap_eV": 2.2, "stable_charges": [1, -1], "further_charges_may_be_stable": true, "transition_levels": [{"charges": "+1/-1", "above_valence_band_eV": 0.28, "below_conduction_band_eV": 1.92}]}, "structure": {"cell": {"a": 4.078, "c": 50.371}, "sites": [["Cd", "3a", 0, 0, 0], ["Cd", "3a", 0, 0, 0.1963], ["Cd", "3a", 0, 0, 0.4019], ["Cd", "3a", 0, 0, 0.5981], ["Zn", "3a", 0, 0, 0.7988], ["S", "3a", 0, 0, 0.0503], ["S", "3a", 0, 0, 0.2465], ["S", "3a", 0, 0, 0.4524], ["S", "3a", 0, 0, 0.6484], ["S", "3a", 0, 0, 0.8449]], "relaxed_in": "r²SCAN", "starting_structure": "a calculated one from the Alexandria database"}, "ground_state": {"method": "r²SCAN", "program": "our DFT code", "energy_above_hull_meV_per_atom": 24, "magnetic_order": "none"}, "notes_on_the_results": {"notes": ["Charges from +1 to −1 were calculated, in a supercell of 70 atoms whose images lie 10.8 Å apart. There, at one mean-value k-point, away from Γ, VASP relaxed twelve defect structures with PBEsol, and then, with r²SCAN, the best at each charge that the defect held. A relaxation stops, often at its first step in the second functional, once it is predicted to gain under 4 meV more in the first or 8 meV in the second, and that gain is counted. One that runs out of steps may have up to 50 meV left. The size correction (after Kumagai and Oba) uses a static permittivity of 8.9 to 9.4 by axis. Of three sites it is on the one that is lowest at a charge of −1, by 0.02 and 0.04 eV in PBEsol. Its other charges were started only there, and on another site its levels may differ. Of the four sites that Cd has, only three were calculated.", "VASP then ran HSE06 on three of the defect's structures and on the perfect cell, with the atoms held. Those are the states that were stable in r²SCAN or might become so, and the hybrid hasn't tested any other charge. The valence-band top is the perfect cell's highest level, moved by r²SCAN's step from its k-point to the true top, and the gap of 2.2 eV is HSE06's by our DFT code.", "As the Fermi level rises through the gap, the defect's charge goes from +1 to −1. (+1/−1) lies 0.28 eV above the valence-band top and 1.92 eV below the conduction-band bottom. It takes more than one electron at once, but there the charge 0 lies 0.08 eV higher, so near that a negative U isn't shown.", "Counting from the valence-band top, the study from r²SCAN's energies, in the same gap, has (+1/0) not settled; (0/−1) not settled. Not all of that study's levels are settled.", "At a charge of −1, it has 4 S at 2.42 to 2.45 Å, where Cd had 4 S at 2.53 Å. At a charge of +1, it has 4 S at 2.30 to 2.41 Å, where Cd had 4 S at 2.53 Å, and lies 0.5 Å off the site, and 2 S atoms have moved 1.0 Å off their sites, and two S have formed a bond of 2.12 Å."]}, "run_times": {"this_property": ["Our DFT code, r²SCAN single point (10 atoms, 49 k-points): 5 s on 4 vCPUs (AMD EPYC 9R45).", "Our DFT code, HSE06 single point (10 atoms, 49 k-points): 45 s on 16 vCPUs (AMD EPYC).", "Our DFT code, r²SCAN single point with band energies (10 atoms, 100 k-points, bands at 4 k-points): 14 s on 4 vCPUs (Intel Xeon 6975P-C).", "Our DFT code, r²SCAN DFPT Γ-point phonons, permittivity and Born charges with their ground state (10 atoms, 100 k-points, further k-points of its own for the field's response): 55 s on 16 vCPUs (AMD EPYC).", "pydefect, finite-size charge corrections, 20 runs: 2 to 3 s each on 4 vCPUs, summing to 48 s.", "Its runs, timed or not, include those on the perfect crystal, and the semilocal search for the defect's structures."]}}